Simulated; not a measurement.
{"formula": "AgPbAsTe3", "space_group": "P2_1/m", "property": "Bader charges", "method": {"name": "r²SCAN+rVV10, with Bader's analysis of the density", "program": "our DFT code", "known_error": "In our tests on over 100 crystals, our DFT code's and VASP's mean charges of an element differed by 0.01 e in the median, and by about 0.3 e at most, in perchlorates, where our DFT code's match a calculation with all the electrons."}, "notes": ["Sites are numbered by element in the order of the structure's list, and are given only where an element's atoms differ by 0.05 e or more.", "A Bader charge is not an oxidation state: in a salt it's usually smaller, and in an alloy it also counts how the atoms share the space.", "Our own script averages the atoms' charges, and gives any maximum of the density on a bond between two like atoms of a non-metal or metalloid to those atoms.", "The values leave out spin–orbit coupling.", "The remaining notes are on the crystal's structure and ground state.", "r²SCAN+rVV10 puts Cu's and Ag's filled d levels too high, so such a compound's gap is typically 0.6 to 1.1 eV too narrow, and can close.", "With spin–orbit coupling a gap in r²SCAN+rVV10 is usually too narrow, so it needn't be nearer the real one than the gap without."], "values": {"mean_charges_e": {"Ag": 0.09, "Pb": 0.74, "As": 0.21, "Te": -0.35}, "charges_of_unlike_sites_e": {"Te1": -0.3, "Te2": -0.26, "Te3": -0.48}, "mean_basin_volumes_Å3": {"Ag": 20.0, "Pb": 27.1, "As": 20.9, "Te": 34.7}}, "structure": {"cell": {"a": 8.576, "b": 4.234, "c": 9.721, "beta": 102.76}, "sites": [["Ag", "2e", 0.0677, 0.25, 0.0915], ["Pb", "2e", 0.206, 0.25, 0.7823], ["As", "2e", 0.6783, 0.25, 0.6194], ["Te", "2e", 0.1052, 0.25, 0.385], ["Te", "2e", 0.5608, 0.25, 0.342], ["Te", "2e", 0.7244, 0.25, 0.9714]], "relaxed_in": "r²SCAN+rVV10", "starting_structure": "a calculated one from the Alexandria database"}, "ground_state": {"method": "r²SCAN+rVV10", "program": "our DFT code", "energy_above_hull_meV_per_atom": 44, "magnetic_order": "none"}, "run_times": {"this_property": ["Our DFT code, r²SCAN+rVV10 single point with Bader charges (12 atoms, 120 k-points): 21 s on 16 vCPUs (Intel Xeon)."]}}